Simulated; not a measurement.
{"property": "capture of carriers at a defect's level", "host": "bixbyite In₂O₃", "formula": "In2O3", "space_group": "Ia-3", "defect": "Zn on a site of In next to Zr on a site of In", "symbol": "Zn_In–Zr_In", "level": "(+1/0)", "lies_on": "site 1 of In's 2 kinds (6 O at a mean 2.18 Å in the crystal) and site 2 of In's 2 kinds (6 O at a mean 2.19 Å in the crystal)", "method": "Every value is calculated by DFT, and not measured, in our plane-wave PAW DFT code. Each is under its method's name: the screened hybrid HSE06; DD-r²SCAN, which is r²SCAN with a share of 1/ε∞ = 0.232 of unscreened exact exchange; the middle-range hybrid HISS; or plain r²SCAN, whose gap is too narrow. The cell has 160 sites, on r²SCAN's lattice, with one mean-value k-point and smooth cutoffs centred on 510 eV (HSE06 and HISS) and 540 eV (DD-r²SCAN and r²SCAN). Each charge's start came from a search of many sites, shapes and spins in r²SCAN and HSE06, on an earlier build. HSE06 relaxed those starts. To find two states that a downhill path joins, one charge's structure is then given the other charge and relaxed. Each method relaxed both states at those spins, and followed each along the line through the minima, with closed shells kept unpolarised. Lower electronic states were searched for at both minima's structures, and not at the other points. The points take a looser SCF tolerance than the default, which moved a test's energy by under 0.2 meV. Where the carrier leaves its orbital on the defect, the difference of the two curves is extended as a straight line. Levels have Kumagai and Oba's correction (Phys. Rev. B 89, 195205), and count from that method's own band edges. The ions beyond the cell are added, as a second vibration that a point charge displaces, to the relaxation energies, Huang–Rhys factors, light, barriers and cross-sections. Cross-sections follow Alkauskas, Yan and Van de Walle (Phys. Rev. B 90, 075202), on each method's anharmonic curves. All take HSE06's electron–phonon coupling with the bands within 26 meV of the edge, uncorrected for the cell's charge, and a point charge's Sommerfeld factor at HSE06's harmonic mean mass. That analysis is by our own code. There is no spin–orbit coupling, dispersion term, vibrational entropy or narrowing of the gap by vibrations.", "lab_check": {"result": "This kind missed most of the marks that were set before it was compared with measurements. Only its levels passed. The figures are HSE06's, mostly for Si, Ge and GaN, and no gate oxide or silicon nitride was checked.", "levels": "Passed in HSE06 and DD-r²SCAN, and missed in the other two. 55 of 57 were found, and missed by 0.13 eV on average (10% of the gap), and by up to 0.67. DD-r²SCAN's missed by 0.13, HISS's by 0.18 and r²SCAN's by 0.28. Differences within a host missed by 0.14 eV, which is 90% of their mean size, though those over 0.2 eV had the right sign in 93% of pairs. The only three in oxides (Ga₂O₃ and ZnO) were all about 0.4 eV too shallow (34 to 71% of their depth). HSE06's gaps of GaN and AlN are 8% too narrow, and the other hybrids' 5 to 16% too wide. Oxides' gaps may be further off.", "relaxation_energies": "Missed. 20 were too large by 0.17 eV on average (53% of the measured mean), as an offset and not a factor, and the other hybrids' were larger still. In GaN about 0.07 eV of that comes from how the measured ones are defined. Changes within a host were good to 28%, and those over 0.1 eV had the right sign in 96% of pairs. Ten phonon energies were 37% too low, largely as they leave out the ions beyond the cell.", "light": "Missed. All 16 energies were too low, by 0.45 eV on average (17%; DD-r²SCAN's missed by 12% and HISS's by 11%) and by up to 1.3 in ZnO, though changes over 0.2 eV within a host all had the right sign. Ten widths in GaN were within 11% on average, but their order was unreliable.", "cross_sections": "Missed badly. 30 of 44 got a value. The 16 that release under three times their relaxation energy were off by a median factor of 10, and by up to 10⁵. The other 14 were off by a median factor of about 6,000, and by up to 10¹⁰ or more, nearly all too low, as were all 7 at attractive centres.", "barriers": "Missed. The cross-sections' own had a value for only 11, which missed by 0.02 eV on average, or as much as their size. Of the 16 classical barriers on the curves, 8 were under 0.1 eV, and the rest were 0.12 to 2.3 eV. So a high barrier or a small cross-section here doesn't show that the real capture is slow."}, "known_error": "A random sample, of 69 levels of 25 defects, was repeated in HSE06 in a cell about twice as large, at one k-point. In gaps over 2 eV the levels moved by 0.3% of the gap on average, the relaxation energies by 1.5% of their mean and the barriers by 5% of theirs. In narrower gaps those were 1.3%, 7% and 27%, the last mostly in a few cases. Cross-sections typically moved under twofold, but at worst by over 10⁵ (in Ge). By the later, fuller set of those repeats, about one in nine distances between the minima, and one in seven Huang–Rhys factors, moved by 10% or more. Searching 26 crossings in all coordinates changed their barriers by about 20% of their mean, and lowered 5 by over 0.1 eV. In a small cell, VASP's HSE06 repeated 172 sums of the two relaxation energies to 0.3% of their mean in the wider gaps, and to 0.5% in the narrower. In one more it ended in another electronic state, and was 55% higher. A barrier that rests on an extended curve is rough. Searching 61 defects again, with three times the random moves, found a lower state at 7 of their 183 stable charges (4%).", "definitions": "Q is the mass-weighted distance along the straight line from the higher charge's minimum (x = 0) to the lower's (x = 1). A charge's relaxation energy is its energy at the other's structure above its own minimum. Its phonon energy is from the cell's curvature along Q about that minimum, and its Huang–Rhys factor counts the phonons in its relaxation. A barrier on the curves is the least classical energy at which the two states meet, with the carrier at its band's edge. Tunnelling or a crossing off the line can make a real activation energy far lower, and a repulsive centre's field adds to it. Marcus's is (released − λ)²/4λ, for the mean relaxation energy λ, where the two are within twofold. A capture is inverted if it releases more than the final charge's relaxation energy. Light's energies are vertical ones, between the level and that band's edge. They're given where they lie in the gap and both charges keep the carrier on the defect, and don't show that it glows. A width is at half height, for a Gaussian. It takes one vibration along the line for all those in the cell, and so is narrower than they would give wherever soft and stiff ones both take part. A cross-section is for direct capture by many phonons alone, into one final structure, and is the coefficient over √(3kT/m), with the density-of-states mass. It leaves out capture through excited or hydrogen-like states, other vibrations, Auger capture and light, so a real one can be far larger. The carrier is taken to be in its band, though many oxides trap holes by themselves. A host's atom between the sites, with an empty site beside it, has sometimes just swung aside by about 1 Å, with its bonds whole. A small v is a vacancy.", "notes_with_values_in_HSE06_unless_they_name_another_method": ["In this host HSE06 traps a hole with no defect, about 0.12 eV from its band's edge. So a defect binds one only by as much as its level is deeper than that.", "Some of these results are doubtful; see the notes after them."], "band_gap_eV": {"HSE06": 2.6, "DD-r²SCAN": 3.52, "HISS": 3.55, "r²SCAN": 1.67}, "level_above_valence_band_eV": {"HSE06": 0.43, "DD-r²SCAN": 0.95, "HISS": 0.91, "r²SCAN": 0.08}, "distance_between_the_minima_u½Å": {"HSE06": 3.13, "DD-r²SCAN": 3.53, "HISS": 3.85, "r²SCAN": 1.36}, "longest_move_of_an_atom_Å": {"HSE06": 0.22, "DD-r²SCAN": 0.26, "HISS": 0.29, "r²SCAN": 0.11}, "part_of_each_relaxation_energy_from_ions_beyond_the_cell_eV": 0.22, "states": [{"charge": 1, "net_spin_μB": 1, "structure_in_HSE06": "One Zn lies on a 6-fold site of In, with 6 O at 2.07 to 2.47 Å. One Zr lies on a 6-fold site of In, with 6 O at 2.04 to 2.20 Å. Those two atoms are 3.29 Å apart.", "relaxation_is_a_rough_one_from_an_extended_curve_in": "HSE06 and r²SCAN", "relaxation_energy_eV": {"HSE06": 0.69, "DD-r²SCAN": 0.84, "HISS": 1.07, "r²SCAN": 0.4}, "phonon_energy_meV": {"HSE06": 23, "DD-r²SCAN": 24, "HISS": 24, "r²SCAN": 28}, "Huang_Rhys_factor": {"HSE06": 23.0, "DD-r²SCAN": 29.0, "HISS": 38.0, "r²SCAN": 9.4}}, {"charge": 0, "net_spin_μB": 0, "structure_in_HSE06": "One Zn lies on a 6-fold site of In, with 6 O at 2.10 to 2.36 Å. One Zr lies on a 6-fold site of In, with 6 O at 2.04 to 2.20 Å. Those two atoms are 3.37 Å apart.", "relaxation_energy_eV": {"HSE06": 1.09, "DD-r²SCAN": 1.26, "HISS": 1.4, "r²SCAN": 0.49}, "phonon_energy_meV": {"HSE06": 29, "DD-r²SCAN": 29, "HISS": 29, "r²SCAN": 34}, "Huang_Rhys_factor": {"HSE06": 33.0, "DD-r²SCAN": 39.0, "HISS": 44.0, "r²SCAN": 11.0}}], "electron_capture": {"reaction": "Zn_In–Zr_In(+1) + e⁻ → Zn_In–Zr_In(0)", "centre": "attractive", "energy_released_eV": {"HSE06": 2.18, "DD-r²SCAN": 2.57, "HISS": 2.63, "r²SCAN": 1.59}, "Marcus's_barrier_eV": {"HSE06": 0.47, "DD-r²SCAN": 0.55, "HISS": 0.4, "r²SCAN": 0.74}, "emitted_light_eV": {"HSE06": 1.09, "DD-r²SCAN": 1.3, "HISS": 1.23, "r²SCAN": 1.1}, "its_width_at_0_K_eV": {"HSE06": 0.48, "DD-r²SCAN": 0.48, "HISS": 0.49, "r²SCAN": 0.39}, "absorbed_light_that_frees_the_carrier_eV": {"DD-r²SCAN": 3.41}, "doubts_on_the_cross_section": "An attractive centre often captures much faster through its hydrogen-like states.", "direct_multiphonon_cross_section_at_300_K_cm²": {"HSE06": 6.3e-18, "DD-r²SCAN": 4e-19, "HISS": 1.1e-18, "r²SCAN": 9.9e-20}, "its_range_among_the_hybrids_in_decades": 1.2, "in_HSE06": {"coupling_eV_per_u½Å": 0.022, "coupling_taken_at": "Zn_In–Zr_In(+1)", "Sommerfeld_factor_at_300_K": 7.3, "coefficient_at_300_K_cm³_per_s": 1.6e-10, "cross_section_cm²": {"150 K": 8.3e-19, "450 K": 2.4e-17}, "its_activation_energy_near_300_K_eV": 0.09}}, "hole_capture": {"reaction": "Zn_In–Zr_In(0) + h⁺ → Zn_In–Zr_In(+1)", "centre": "neutral", "energy_released_eV": {"HSE06": 0.43, "DD-r²SCAN": 0.95, "HISS": 0.91, "r²SCAN": 0.08}, "barrier_rests_on_an_extended_curve_in": "HSE06, DD-r²SCAN, HISS and r²SCAN", "barrier_on_the_curves_eV": {"HSE06": 0.03, "DD-r²SCAN": 0.0, "HISS": 0.02, "r²SCAN": 0.07}, "Marcus's_barrier_eV": {"HSE06": 0.06, "DD-r²SCAN": 0.0, "HISS": 0.02, "r²SCAN": 0.07}, "emitted_light_eV": {"DD-r²SCAN": 0.11}, "absorbed_light_that_frees_the_carrier_eV": {"HSE06": 1.52, "DD-r²SCAN": 2.22, "HISS": 2.31, "r²SCAN": 0.57}, "doubts_on_the_cross_section": "A value over 8.5e-15 cm² passes what s-wave scattering allows at 300 K, so it only shows that the capture is very fast.", "direct_multiphonon_cross_section_at_300_K_cm²": {"HSE06": 7.5e-15, "DD-r²SCAN": 3.1e-14, "HISS": 1.6e-14, "r²SCAN": 3.8e-16}, "its_range_among_the_hybrids_in_decades": 0.6, "in_HSE06": {"coupling_eV_per_u½Å": 0.018, "coupling_taken_at": "Zn_In–Zr_In(+1)", "Sommerfeld_factor_at_300_K": 1.0, "coefficient_at_300_K_cm³_per_s": 3.9e-08, "cross_section_cm²": {"150 K": 8.9e-15, "450 K": 6.8e-15}, "its_activation_energy_near_300_K_eV": -0.01}}, "agreement_between_methods": {"the_level_lies": {"in the gap's lower half": "HSE06, DD-r²SCAN, HISS and r²SCAN"}, "the_lower_barrier_on_the_curves_is": {"the hole's": "HSE06, DD-r²SCAN, HISS and r²SCAN"}, "the_electron's_capture_is": {"inverted": "HSE06, DD-r²SCAN, HISS and r²SCAN"}, "the_hole's_capture_is": {"not inverted": "HSE06, HISS and r²SCAN", "inverted": "DD-r²SCAN"}, "range_of_λ_among_the_hybrids_as_percent_of_its_mean": 33}, "atoms_in_HSE06": {"orbital_that_takes_the_carrier": "By Löwdin's projections at x = 0.5 and one k-point, which can make like atoms differ, it has 51% on O10 (mostly p), 13% on O11 (mostly p) and 10% on O5 (mostly p), and 4% on the half of the atoms that is furthest from the defect.", "bonds_and_near_distances_that_change_most_Å_from_+1_to_0": ["O10–Zn1 2.473 → 2.136", "O2–Zn1 2.066 → 2.261", "O10–In1 2.295 → 2.199", "O11–In4 2.263 → 2.177", "In3–O12 2.171 → 2.243", "In2–O5 2.206 → 2.134"], "columns": "atom | place at x = 0, in Å from the defect's middle | move to x = 1, in Å | moments at x = 0 and 1, in μB | Bader charges likewise", "nearest_atoms": ["Zn1 | 1.21 -1.10 -0.11 | 0.13 -0.03 0.17 | 0.01 0.00 | 1.38 1.39", "Zr1 | -1.21 1.10 0.11 | 0.01 -0.02 -0.01 | 0.00 0.00 | 2.71 2.71", "O1 | 0.22 0.45 1.40 | 0.00 -0.01 0.01 | 0.00 0.00 | -1.33 -1.33", "O2 | -0.09 -0.06 -1.33 | 0.00 0.00 0.01 | 0.00 0.00 | -1.34 -1.34", "O3 | 2.25 -2.49 -1.23 | 0.01 -0.01 -0.02 | 0.00 0.00 | -1.30 -1.31", "O4 | -0.17 2.64 -0.81 | 0.00 0.00 0.01 | 0.00 0.00 | -1.35 -1.35", "O5 | 0.01 -2.36 1.04 | -0.12 -0.02 0.01 | 0.07 0.00 | -1.27 -1.31", "O6 | -2.32 2.63 1.02 | 0.00 -0.01 -0.01 | 0.00 0.00 | -1.35 -1.35", "O7 | 2.67 0.24 -0.85 | 0.01 0.01 -0.01 | 0.01 0.00 | -1.30 -1.30", "O8 | -2.76 0.40 -1.18 | -0.01 0.00 -0.01 | 0.00 0.00 | -1.35 -1.35", "O9 | -2.42 -0.09 1.50 | -0.01 0.00 0.00 | 0.00 0.00 | -1.35 -1.35", "O10 | 2.70 -2.09 1.60 | -0.06 0.06 -0.10 | 0.69 0.00 | -0.88 -1.31", "In1 | 3.80 -3.31 0.00 | 0.01 0.06 0.09 | 0.00 0.00 | 1.97 1.97", "In2 | -1.21 -3.93 0.10 | -0.01 0.00 0.01 | 0.00 0.00 | 1.97 1.97", "In3 | 4.23 -1.01 2.70 | -0.07 -0.07 -0.08 | 0.00 0.00 | 1.98 1.97", "O11 | 5.27 -2.52 1.45 | 0.14 0.02 -0.01 | 0.15 0.00 | -1.24 -1.31", "In4 | 6.35 -1.07 0.08 | 0.03 -0.01 0.02 | 0.00 0.00 | 1.98 1.98", "O12 | 5.42 0.37 3.87 | -0.03 -0.03 -0.03 | 0.00 0.00 | -1.31 -1.31"]}, "curves_in_HSE06": {"columns": "x | Q in u½Å | the cell's energy in eV above its own minimum, of Zn_In–Zr_In(+1) | of Zn_In–Zr_In(0). Brackets mark a point that the curve leaves out, as one charge's electrons are changing their state there or before it, and a dash one that wasn't obtained.", "points": ["-1.83 | -5.75 | 2.621 | (6.143)", "-1.38 | -4.32 | 1.416 | 4.502", "-0.93 | -2.92 | 0.617 | 3.043", "-0.50 | -1.55 | 0.166 | 1.869", "0.00 | 0.00 | 0.000 | 0.867", "0.25 | 0.78 | 0.037 | 0.498", "0.50 | 1.57 | 0.136 | 0.227", "0.75 | 2.35 | 0.271 | 0.058", "1.00 | 3.13 | (0.397) | 0.000", "1.39 | 4.35 | (0.608) | 0.157", "1.75 | 5.49 | – | 0.629", "2.09 | 6.55 | – | 1.441", "2.41 | 7.55 | – | 2.657"]}, "host_crystal": {"primitive_cell_Å": ["5.0785 5.0785 5.0785", "5.0785 -5.0785 -5.0785", "-5.0785 5.0785 -5.0785"], "supercell_matrix": [[-1, 1, 0], [-1, -1, -2], [-1, -2, -1]], "nearest_image_Å": 14.4, "means_over_directions_in_r²SCAN": {"optical_permittivity": 4.31, "static_permittivity": 10.5, "mean_longitudinal_optical_phonon_meV": 70}, "masses_of_one_band_and_valley_in_HSE06": {"electron": {"density_of_states": 0.22, "harmonic_mean": 0.22}, "hole": {"density_of_states": 5.0, "harmonic_mean": 4.4}}}, "notes_on_the_results": {"notes_with_values_in_HSE06_unless_they_name_another_method": ["This Zn_In–Zr_In(+1) lies 0.09 eV above the lowest that was found at that charge, which lies on site 2 of In's 2 kinds (6 O at a mean 2.19 Å in the crystal) and site 2 of In's 2 kinds (6 O at a mean 2.19 Å in the crystal). The level between the two charges' lowest states, which needs a change of site, is at 0.52 eV from the valence band's edge.", "In DD-r²SCAN and HISS the carrier changes its orbital on the defect between the minima. The curves keep to one orbital, so barriers beyond that change are less sure.", "With no defect, this host traps two holes in HSE06 as an O–O bond, and this level is little deeper than that, if at all. "]}, "run_times": ["HSE06 relaxation and search for lower electronic states in our DFT code, 4 runs (160 atoms): 25 to 59 s each on one H100.", "HSE06 in our DFT code: both charges' relaxations, the points of both curves, and the searches for lower electronic states (160 atoms): 247 s on one H100.", "HSE06 relaxation of the perfect supercell, and band edges in the primitive cell, in our DFT code (160 atoms): 18 s on one H200.", "HSE06 electron–phonon couplings with the band edges in our DFT code (160 atoms): 251 s on one H100.", "DD-r²SCAN in our DFT code: both charges' relaxations, the points of both curves, and the searches for lower electronic states (160 atoms): 311 s on one H100.", "DD-r²SCAN relaxation of the perfect supercell, and band edges in the primitive cell, in our DFT code (160 atoms): 17 s on one H100.", "HISS in our DFT code: both charges' relaxations, the points of both curves, and the searches for lower electronic states (160 atoms): 312 s on one H100.", "HISS relaxation of the perfect supercell, and band edges in the primitive cell, in our DFT code (160 atoms): 38 s on one H200.", "r²SCAN in our DFT code: both charges' relaxations, the points of both curves, and the searches for lower electronic states (160 atoms): 1,134 s on 32 vCPUs (AMD EPYC 9755).", "r²SCAN relaxation of the perfect supercell, and band edges in the primitive cell, in our DFT code (160 atoms): 28 s on 32 vCPUs (AMD EPYC)."]}